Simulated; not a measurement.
{"formula": "Ca5MgAg6", "space_group": "Immm", "property": "orbital make-up of the electronic states", "method": {"name": "r²SCAN, with Löwdin's projections of the states", "program": "our DFT code", "known_error": "In our tests on 61 crystals, our DFT code and VASP agreed within 0.05 eV on a centre and 1 point on a share nine times in ten, but another choice of orbitals often changes a share by 10 to 60% of itself, and typically moves a centre by 0.1 eV, or by 0.3 for an early metal's d and 0.7 for a metal's p."}, "notes": ["Our DFT code projects the states on free atoms' orbitals, made orthogonal by Löwdin's method, and our own script averages over energy, so counts and shares are approximate.", "A shell's centre is the mean energy of the middle 80% of its filled states, over all its element's atoms, and its marks are the means around their 10% and 90% points. Its count includes its share of the bonds, so a formally empty shell has one too.", "Energies are from the Fermi level, and states are counted down to −12 eV. A shell may have gaps between its marks, so its centre is a mean and needn't be a level. Weight in a distant band can pull a mark far out, and the centre too.", "Densities of states are of both spins, and are converged to about 5%, except beside narrow peaks and in dips. Those at the Fermi level are averaged over about 0.1 eV, so beside a steep edge they take in its tail.", "The empty d shell of Ca is projected on for the shares, and not for the counts.", "The d shell of Ca is wide enough to take in part of the neighbours' states, so its weight at the Fermi level can be too high."], "caution": "Some of these results are doubtful; see the notes after them.", "structure": {"cell": {"a": 5.202, "b": 7.162, "c": 15.402}, "sites": [["Ca", "2a", 0, 0, 0], ["Ca", "4i", 0, 0, 0.3243], ["Ca", "4j", 0.5, 0, 0.1619], ["Mg", "2d", 0.5, 0, 0.5], ["Ag", "4h", 0, 0.2148, 0.5], ["Ag", "8l", 0, 0.2734, 0.1559]], "relaxed_in": "r²SCAN", "starting_structure": "a calculated one from the Alexandria database"}, "values": {"filled_shells": {"Ag 4d": {"electrons_per_atom": 9.9, "centre_eV": -5.08, "lower_mark_eV": -5.4, "upper_mark_eV": -4.6}}, "states_at_the_fermi_level_per_eV_per_atom": 0.59, "mean_states_per_eV_per_atom_in_ranges_from_the_fermi_level": {"−1.5 to 0 eV": 0.35, "−0.3 to 0 eV": 0.5, "0 to 0.3 eV": 0.65, "0 to 1.5 eV": 0.58}, "shares_at_the_fermi_level_percent": {"Ca 3d": 46, "Ag 4d": 2, "the rest": 52}, "states_at_the_fermi_level_per_eV_per_atom_of_its_element": {"Ca 3d": 0.65, "Ag 4d": 0.028}}, "ground_state": {"method": "r²SCAN", "program": "our DFT code", "energy_above_hull_meV_per_atom": 40, "magnetic_order": "none"}, "notes_on_the_results": {"notes": ["Within 1.5 eV of the Fermi level the density of states, per eV and atom and averaged over about 0.1 eV, is highest (0.65) at +0.10 eV. Within 1.5 eV of the Fermi level it is lowest (0.26) at −1.20 eV.", "The rest of the states lies in shells that aren't named, such as most elements' outer s, or in no orbital, as between the atoms. At the Fermi level it is so large that the named shells are a poor description. Most metals' empty p shells aren't projected on, so their neighbours' counts and shares take in part of that weight."]}, "run_times": {"this_property": ["Our DFT code, r²SCAN single point with density of states, 2 runs (12 atoms, 7×7×7 k-mesh, 13×13×13 k-mesh for the density of states): 57 to 61 s each on 16 vCPUs (AMD EPYC).", "Of these, the runs added for the analysis of the shells (methods run: r²SCAN) used 15 vCPU-minutes.", "Of these, the runs added for the analysis of the Fermi level (methods run: r²SCAN) used 16 vCPU-minutes.", "A calculation may also rest on runs that weren't added for it."]}}